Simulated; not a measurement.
{"material": "Cu₃Au(111) on La₂SiO₅(−101) (X1 oxyorthosilicate structure)", "family": "metal films on oxides and halides", "design": {"metal": "Cu3Au(111)", "substrate": "La2SiO5(-101)"}, "interface": "Cu₃Au(111) on La₂SiO₅(−101) (X1 oxyorthosilicate structure)", "metal_structure": "L1₂", "model": "A clean film on a clean face, at 0 K. It is strained to a common cell with at least six of its atoms to a layer, and never to a smaller one or a multiple of that, even where the two lattices match, so it usually meets the face at many different sites. The work of adhesion is the work to part them, or twice the metal's surface energy if that is less. The contact angle follows from it by the Young–Dupré equation.", "method": "r²SCAN+rVV10 with PAW at 450 eV, in the DFT code. The learned potential PET-MAD searched for the face's reconstruction and the film's placing, and DFT relaxed the lowest that it found, with the ceramic's lower half held and the film's outer layers rigid. There is no dipole correction. Each material's crystal and surface energy, and an insulator's band edges, were calculated once beforehand, and aren't among this design's timed runs.", "check_against_measurements": {"summary": "The work of adhesion was compared with published wetting, mostly read at second hand (Harding 1970, Ogino 1973, Li 1992, Gladkikh 2015, and others). Nearly all is of liquid drops, whose works were divided by 0.78, the median ratio of the liquids' measured tensions to the calculated surface energies. On 46 pairs, changes were 0.73 J/m² off, against 0.84 for predicting none, but changes of substrate alone were no better than predicting none, and Fe, Co and Ni on silica came out about 1 J/m² too low. So the least change is supported only for a change of metal. A single contact angle, fitted to all pairs, does better, at 0.60. Pairs that reacted in the laboratory were left out, though some are allowed here, such as Ti on MgO. The angle was not scored, and the height and the barrier are unchecked. Three pairs that were found later, on Y₂O₃ and BaTiO₃, were missed by 0.4 to 0.6 J/m², and leave those figures nearly as they are. Only 16 of the listed crystals were compared, so the rest are unchecked, as are films of Sb, Bi and compounds.", "properties": {"work of adhesion": {"bar": "missed, with an error in a change of 0.73 J/m² where at most 0.45 was allowed, and 73% of signs right where 80% were needed", "least_change_taken_as_resolved": "0.8 J/m²"}}, "failed": {"a work of adhesion's change between two substrates": "an error in a change of 0.68 J/m², against a bar of 0.45 and 0.60 for predicting no change"}}, "warnings": ["The film is perfectly ordered, and none of its elements is let gather at a face. Its contact angle is only formal."], "work_of_adhesion_J_per_m2": 0.94, "work_to_part_J_per_m2": 0.94, "work_to_part_before_sides_relax_J_per_m2": 1.12, "work_to_part_by_PET_MAD_J_per_m2": 0.6, "given_back_as_sides_relax_J_per_m2": {"film": 0.1, "ceramic": 0.09}, "contact_angle_degrees": 115, "metal_surface_energy_J_per_m2": 1.63, "ceramic_surface_energy_mean_of_both_faces_J_per_m2": 0.92, "first_layer_above_highest_ceramic_atom_angstrom": 1.96, "first_layer_to_nearest_ceramic_atom": {"Au–O": {"least_angstrom": 2.42, "mean_angstrom": 3.09, "film_atoms": 6, "film_atoms_near_the_least": 1, "near_means_within_angstrom": 0.35}, "Au–La": {"least_angstrom": 3.17, "mean_angstrom": 3.43, "film_atoms": 6, "film_atoms_near_the_least": 4, "near_means_within_angstrom": 0.35}, "Au–Si": {"least_angstrom": 3.54, "mean_angstrom": 4.0, "film_atoms": 6, "film_atoms_near_the_least": 3, "near_means_within_angstrom": 0.35}, "Cu–O": {"least_angstrom": 2.03, "mean_angstrom": 2.77, "film_atoms": 18, "film_atoms_near_the_least": 7, "near_means_within_angstrom": 0.35}, "Cu–La": {"least_angstrom": 3.05, "mean_angstrom": 3.5, "film_atoms": 18, "film_atoms_near_the_least": 3, "near_means_within_angstrom": 0.35}, "Cu–Si": {"least_angstrom": 3.12, "mean_angstrom": 3.89, "film_atoms": 18, "film_atoms_near_the_least": 7, "near_means_within_angstrom": 0.35}}, "in_the_top_angstrom_of_a_cell_of_the_bare_face": "5 O and 2 La", "area_angstrom2": 144.9, "film_principal_strains": [0.0662, -0.0532], "angle_as_laid_between_film_shortest_in_plane_bond_and_face_shortest_repeat_degrees": 0.0, "k_mesh": [3, 2, 1], "electron_barrier_with_HSE06_edges_eV": 3.04, "ceramic_HSE06_gap_on_its_mesh_eV": 6.28, "barrier_range_over_the_middle_atoms_eV": 0.36, "barrier_definition": "The bulk's HSE06 conduction edge, lined up on the electrostatic potential at the slab's middle atoms, less the slab's r²SCAN+rVV10 Fermi level. The range is the span of those atoms' line-ups. That span is between single sites of a thin, relaxed slab, and isn't the mean's error. In 173 test designs the innermost atoms alone moved the mean by at most about 0.25 eV.", "bulk_HSE06_and_r2SCAN_edges_seconds_on_16_CPUs": 377, "crystals": ["La₂SiO₅ is indexed in P21/c, with a = 9.288 Å, b = 7.463 Å, c = 7.031 Å, β = 108.5°, as DFT relaxed it. It started from the Materials Project's entry mp-5152, which PET-MAD relaxed first.", "Cu₃Au is indexed in Pm-3m, with a = 3.716 Å, as DFT relaxed it. It started from the Crystallography Open Database's entry 9013496, which PET-MAD relaxed first."], "structure_relaxed_by_PET_MAD": {"cell_angstrom": [[-9.705, 0.0, 0.0], [0.0, -14.926, 0.0], [0.0, 0.0, 31.181]], "elements": ["O", "O", "O", "O", "O", "O", "O", "O", "O", "O", "La", "La", "La", "La", "Si", "Si", "Si", "Si", "La", "La", "La", "La", "O", "O", "O", "O", "O", "O", "O", "O", "O", "O", "O", "O", "O", "O", "O", "O", "O", "O", "O", "O", "La", "La", "La", "La", "Si", "Si", "Si", "Si", "La", "La", "La", "La", "O", "O", "O", "O", "O", "O", "O", "O", "O", "O", "O", "O", "O", "O", "O", "O", "O", "O", "O", "O", "La", "La", "La", "La", "Si", "Si", "Si", "Si", "La", "La", "La", "La", "O", "O", "O", "O", "O", "O", "O", "O", "O", "O", "O", "O", "O", "O", "O", "O", "O", "O", "O", "O", "La", "La", "La", "La", "Si", "Si", "Si", "Si", "La", "La", "La", "La", "O", "O", "O", "O", "O", "O", "O", "O", "O", "O", "Cu", "Cu", "Cu", "Cu", "Cu", "Cu", "Cu", "Cu", "Cu", "Cu", "Cu", "Cu", "Cu", "Cu", "Cu", "Cu", "Cu", "Cu", "Au", "Au", "Au", "Au", "Au", "Au", "Cu", "Cu", "Cu", "Cu", "Cu", "Cu", "Cu", "Cu", "Cu", "Cu", "Cu", "Cu", "Cu", "Cu", "Cu", "Cu", "Cu", "Cu", "Au", "Au", "Au", "Au", "Au", "Au", "Cu", "Cu", "Cu", "Cu", "Cu", "Cu", "Cu", "Cu", "Cu", "Cu", "Cu", "Cu", "Cu", "Cu", "Cu", "Cu", "Cu", "Cu", "Au", "Au", "Au", "Au", "Au", "Au", "Cu", "Cu", "Cu", "Cu", "Cu", "Cu", "Cu", "Cu", "Cu", "Cu", "Cu", "Cu", "Cu", "Cu", "Cu", "Cu", "Cu", "Cu", "Au", "Au", "Au", "Au", "Au", "Au"], "positions_angstrom": [[-1.15, -6.846, 5.5], [-1.15, -14.309, 5.5], [-4.599, -3.569, 5.762], [-4.599, -11.032, 5.762], [-7.136, -4.725, 5.928], [-7.136, -12.188, 5.928], [-2.465, -1.864, 6.047], [-2.465, -9.327, 6.047], [-7.154, -0.92, 6.165], [-7.154, -8.383, 6.165], [-2.511, -4.778, 6.361], [-2.511, -12.241, 6.361], [-8.574, -6.558, 6.425], [-8.574, -14.021, 6.425], [-1.699, -0.537, 6.542], [-1.699, -8.0, 6.542], [-5.698, -4.396, 6.633], [-5.698, -11.859, 6.633], [-8.412, -2.763, 6.858], [-8.412, -10.226, 6.858], [-4.842, -1.312, 6.825], [-4.842, -8.775, 6.825], [-0.263, -4.585, 7.126], [-0.263, -12.048, 7.126], [-4.922, -5.688, 7.206], [-4.922, -13.15, 7.206], [-0.341, -0.945, 7.402], [-0.341, -8.408, 7.402], [-2.771, -7.141, 7.454], [-2.771, -14.604, 7.454], [-6.142, -3.252, 7.765], [-6.142, -10.715, 7.765], [-2.663, -4.26, 8.635], [-2.663, -11.723, 8.635], [-6.057, -0.319, 8.937], [-6.057, -7.782, 8.937], [-8.469, -6.477, 8.927], [-8.469, -13.94, 8.927], [-3.936, -1.86, 9.116], [-3.936, -9.323, 9.116], [-8.627, -2.799, 9.195], [-8.627, -10.262, 9.195], [-3.975, -6.371, 9.443], [-3.975, -13.834, 9.443], [-0.358, -4.665, 9.576], [-0.358, -12.128, 9.576], [-3.194, -3.145, 9.734], [-3.194, -10.608, 9.734], [-7.126, -6.886, 9.789], [-7.126, -14.349, 9.789], [-0.274, -0.926, 9.946], [-0.274, -8.388, 9.946], [-6.35, -2.574, 10.086], [-6.35, -10.037, 10.086], [-1.666, -6.518, 10.34], [-1.666, -13.981, 10.34], [-6.379, -5.594, 10.385], [-6.379, -13.058, 10.385], [-1.83, -2.76, 10.556], [-1.83, -10.223, 10.556], [-4.241, -4.008, 10.637], [-4.241, -11.471, 10.637], [-7.688, -0.508, 10.896], [-7.688, -7.971, 10.896], [-4.096, -6.957, 11.824], [-4.107, -14.426, 11.841], [-7.594, -3.44, 12.117], [-7.593, -10.871, 12.094], [-0.282, -4.7, 12.179], [-0.263, -12.163, 12.208], [-5.414, -1.878, 12.327], [-5.42, -9.322, 12.306], [-0.434, -0.955, 12.402], [-0.442, -8.405, 12.394], [-5.452, -4.862, 12.664], [-5.439, -12.333, 12.658], [-1.841, -6.524, 12.776], [-1.83, -13.998, 12.798], [-4.69, -0.582, 12.94], [-4.683, -8.038, 12.919], [-8.639, -4.308, 13.022], [-8.617, -11.729, 13.027], [-1.79, -2.789, 13.168], [-1.78, -10.259, 13.166], [-7.874, -1.112, 13.286], [-7.874, -8.524, 13.259], [-3.181, -4.675, 13.564], [-3.143, -12.16, 13.569], [-7.884, -5.58, 13.642], [-7.824, -12.966, 13.665], [-3.364, -0.977, 13.82], [-3.361, -8.453, 13.797], [-5.767, -7.137, 13.743], [-5.795, -14.632, 13.764], [-9.198, -3.208, 14.119], [-9.172, -10.615, 14.113], [-5.625, -4.245, 15.001], [-5.53, -11.618, 14.941], [-8.972, -0.124, 15.293], [-8.994, -7.644, 15.325], [-1.775, -6.551, 15.324], [-1.77, -14.032, 15.381], [-6.967, -1.883, 15.502], [-6.829, -9.19, 15.459], [-1.883, -2.814, 15.589], [-1.872, -10.28, 15.603], [-6.857, -6.326, 15.907], [-6.896, -13.7, 15.899], [-3.332, -4.71, 15.978], [-3.327, -12.19, 15.998], [-6.15, -3.128, 16.091], [-6.126, -10.521, 16.014], [-0.417, -6.843, 16.189], [-0.4, -14.343, 16.226], [-3.243, -0.933, 16.382], [-3.254, -8.4, 16.337], [-9.37, -2.777, 16.464], [-9.358, -10.138, 16.445], [-4.639, -6.589, 16.434], [-4.676, -14.042, 16.422], [-9.566, -5.458, 16.817], [-9.561, -12.982, 16.919], [-4.772, -2.756, 16.886], [-4.799, -10.216, 16.931], [-7.196, -4.02, 16.984], [-7.285, -11.41, 16.735], [-0.821, -0.644, 17.254], [-0.874, -7.998, 17.269], [-14.539, -5.304, 19.315], [-9.643, -17.928, 19.529], [-14.624, -10.244, 19.058], [-9.763, -7.875, 19.185], [-14.668, -15.24, 19.319], [-9.816, -12.807, 19.003], [-14.576, -7.723, 19.353], [-9.734, -5.36, 18.942], [-14.609, -12.71, 19.349], [-9.748, -10.306, 19.458], [-14.573, -17.707, 19.061], [-9.849, -15.37, 19.178], [-12.368, -6.508, 19.314], [-7.33, -4.089, 19.03], [-12.295, -11.51, 19.299], [-7.525, -9.058, 19.318], [-12.413, -16.476, 19.443], [-7.486, -14.039, 19.325], [-7.273, -6.608, 19.201], [-12.11, -4.027, 19.16], [-7.349, -11.546, 19.262], [-12.228, -9.036, 19.357], [-7.364, -16.494, 19.212], [-12.314, -13.976, 19.201], [-8.362, -5.206, 21.196], [-13.183, -17.771, 21.391], [-8.237, -10.294, 21.451], [-13.107, -7.783, 21.458], [-8.341, -15.244, 21.363], [-13.13, -12.783, 21.434], [-8.303, -7.752, 21.384], [-13.122, -5.288, 21.415], [-8.345, -12.759, 21.349], [-13.186, -10.295, 21.402], [-8.192, -17.686, 21.472], [-13.132, -15.227, 21.445], [-5.904, -6.527, 21.444], [-10.792, -4.076, 21.461], [-5.841, -11.507, 21.376], [-10.693, -9.035, 21.458], [-5.821, -16.496, 21.368], [-10.652, -14.024, 21.27], [-10.665, -6.54, 21.295], [-5.895, -4.046, 21.3], [-10.743, -11.559, 21.41], [-5.854, -9.028, 21.361], [-10.719, -16.503, 21.416], [-5.901, -14.003, 21.421], [-6.767, -7.791, 23.536], [-11.62, -5.303, 23.536], [-6.767, -12.766, 23.536], [-11.62, -10.278, 23.536], [-6.767, -17.741, 23.536], [-11.62, -15.254, 23.536], [-6.767, -5.303, 23.536], [-11.62, -17.741, 23.536], [-6.767, -10.278, 23.536], [-11.62, -7.791, 23.536], [-6.767, -15.254, 23.536], [-11.62, -12.766, 23.536], [-9.194, -6.547, 23.536], [-14.046, -4.059, 23.536], [-9.194, -11.522, 23.536], [-14.046, -9.034, 23.536], [-9.194, -16.497, 23.536], [-14.046, -14.01, 23.536], [-14.046, -6.547, 23.536], [-9.194, -4.059, 23.536], [-14.046, -11.522, 23.536], [-9.194, -9.034, 23.536], [-14.046, -16.498, 23.536], [-9.194, -14.01, 23.536], [-14.855, -5.303, 25.681], [-10.002, -17.741, 25.681], [-14.855, -10.278, 25.681], [-10.002, -7.791, 25.681], [-14.855, -15.254, 25.681], [-10.002, -12.766, 25.681], [-14.855, -7.791, 25.681], [-10.002, -5.303, 25.681], [-14.855, -12.766, 25.681], [-10.002, -10.278, 25.681], [-14.855, -17.741, 25.681], [-10.002, -15.254, 25.681], [-12.428, -6.547, 25.681], [-7.576, -4.059, 25.681], [-12.428, -11.522, 25.681], [-7.576, -9.034, 25.681], [-12.428, -16.498, 25.681], [-7.576, -14.01, 25.681], [-7.576, -6.547, 25.681], [-12.428, -4.059, 25.681], [-7.576, -11.522, 25.681], [-12.428, -9.034, 25.681], [-7.576, -16.498, 25.681], [-12.428, -14.01, 25.681]]}, "structure_relaxed_by_DFT": {"cell_angstrom": [[-9.705, 0.0, 0.0], [0.0, -14.926, 0.0], [0.0, 0.0, 31.181]], "elements": ["O", "O", "O", "O", "O", "O", "O", "O", "O", "O", "La", "La", "La", "La", "Si", "Si", "Si", "Si", "La", "La", "La", "La", "O", "O", "O", "O", "O", "O", "O", "O", "O", "O", "O", "O", "O", "O", "O", "O", "O", "O", "O", "O", "La", "La", "La", "La", "Si", "Si", "Si", "Si", "La", "La", "La", "La", "O", "O", "O", "O", "O", "O", "O", "O", "O", "O", "O", "O", "O", "O", "O", "O", "O", "O", "O", "O", "La", "La", "La", "La", "Si", "Si", "Si", "Si", "La", "La", "La", "La", "O", "O", "O", "O", "O", "O", "O", "O", "O", "O", "O", "O", "O", "O", "O", "O", "O", "O", "O", "O", "La", "La", "La", "La", "Si", "Si", "Si", "Si", "La", "La", "La", "La", "O", "O", "O", "O", "O", "O", "O", "O", "O", "O", "Cu", "Cu", "Cu", "Cu", "Cu", "Cu", "Cu", "Cu", "Cu", "Cu", "Cu", "Cu", "Cu", "Cu", "Cu", "Cu", "Cu", "Cu", "Au", "Au", "Au", "Au", "Au", "Au", "Cu", "Cu", "Cu", "Cu", "Cu", "Cu", "Cu", "Cu", "Cu", "Cu", "Cu", "Cu", "Cu", "Cu", "Cu", "Cu", "Cu", "Cu", "Au", "Au", "Au", "Au", "Au", "Au", "Cu", "Cu", "Cu", "Cu", "Cu", "Cu", "Cu", "Cu", "Cu", "Cu", "Cu", "Cu", "Cu", "Cu", "Cu", "Cu", "Cu", "Cu", "Au", "Au", "Au", "Au", "Au", "Au", "Cu", "Cu", "Cu", "Cu", "Cu", "Cu", "Cu", "Cu", "Cu", "Cu", "Cu", "Cu", "Cu", "Cu", "Cu", "Cu", "Cu", "Cu", "Au", "Au", "Au", "Au", "Au", "Au"], "positions_angstrom": [[-1.15, -6.846, 5.5], [-1.15, -14.309, 5.5], [-4.599, -3.569, 5.762], [-4.599, -11.032, 5.762], [-7.136, -4.725, 5.928], [-7.136, -12.188, 5.928], [-2.465, -1.864, 6.047], [-2.465, -9.327, 6.047], [-7.154, -0.92, 6.165], [-7.154, -8.383, 6.165], [-2.511, -4.778, 6.361], [-2.511, -12.241, 6.361], [-8.574, -6.558, 6.425], [-8.574, -14.021, 6.425], [-1.699, -0.537, 6.542], [-1.699, -8.0, 6.542], [-5.698, -4.396, 6.633], [-5.698, -11.859, 6.633], [-8.412, -2.763, 6.858], [-8.412, -10.226, 6.858], [-4.842, -1.312, 6.825], [-4.842, -8.775, 6.825], [-0.263, -4.585, 7.126], [-0.263, -12.048, 7.126], [-4.922, -5.688, 7.206], [-4.922, -13.15, 7.206], [-0.341, -0.945, 7.402], [-0.341, -8.408, 7.402], [-2.771, -7.141, 7.454], [-2.771, -14.604, 7.454], [-6.142, -3.252, 7.765], [-6.142, -10.715, 7.765], [-2.663, -4.26, 8.635], [-2.663, -11.723, 8.635], [-6.057, -0.319, 8.937], [-6.057, -7.782, 8.937], [-8.469, -6.477, 8.927], [-8.469, -13.94, 8.927], [-3.936, -1.86, 9.116], [-3.936, -9.323, 9.116], [-8.627, -2.799, 9.195], [-8.627, -10.262, 9.195], [-3.975, -6.371, 9.443], [-3.975, -13.834, 9.443], [-0.358, -4.665, 9.576], [-0.358, -12.128, 9.576], [-3.194, -3.145, 9.734], [-3.194, -10.608, 9.734], [-7.126, -6.886, 9.789], [-7.126, -14.349, 9.789], [-0.274, -0.926, 9.946], [-0.274, -8.388, 9.946], [-6.35, -2.574, 10.086], [-6.35, -10.037, 10.086], [-1.666, -6.518, 10.34], [-1.666, -13.981, 10.34], [-6.379, -5.594, 10.385], [-6.379, -13.058, 10.385], [-1.83, -2.76, 10.556], [-1.83, -10.223, 10.556], [-4.241, -4.008, 10.637], [-4.241, -11.471, 10.637], [-7.688, -0.508, 10.896], [-7.688, -7.971, 10.896], [-4.1, -6.974, 11.824], [-4.107, -14.434, 11.844], [-7.576, -3.45, 12.11], [-7.576, -10.886, 12.091], [-0.269, -4.722, 12.165], [-0.256, -12.178, 12.199], [-5.432, -1.885, 12.345], [-5.44, -9.334, 12.331], [-0.434, -0.944, 12.397], [-0.438, -8.399, 12.39], [-5.455, -4.884, 12.655], [-5.443, -12.349, 12.654], [-1.848, -6.531, 12.759], [-1.835, -14.003, 12.787], [-4.687, -0.593, 12.943], [-4.678, -8.054, 12.926], [-8.623, -4.326, 13.007], [-8.605, -11.746, 13.017], [-1.769, -2.804, 13.14], [-1.756, -10.27, 13.143], [-7.856, -1.122, 13.273], [-7.852, -8.533, 13.248], [-3.176, -4.666, 13.551], [-3.14, -12.148, 13.574], [-7.856, -5.595, 13.625], [-7.811, -12.987, 13.656], [-3.351, -0.991, 13.816], [-3.345, -8.471, 13.793], [-5.745, -7.149, 13.773], [-5.778, -14.636, 13.786], [-9.185, -3.223, 14.101], [-9.156, -10.628, 14.104], [-5.62, -4.238, 14.999], [-5.545, -11.612, 14.953], [-8.97, -0.138, 15.281], [-8.984, -7.633, 15.306], [-1.766, -6.519, 15.295], [-1.762, -14.007, 15.38], [-6.964, -1.874, 15.51], [-6.852, -9.189, 15.491], [-1.875, -2.814, 15.571], [-1.851, -10.278, 15.599], [-6.852, -6.307, 15.921], [-6.901, -13.696, 15.908], [-3.331, -4.683, 15.949], [-3.332, -12.159, 15.978], [-6.143, -3.122, 16.09], [-6.122, -10.514, 16.031], [-0.404, -6.81, 16.154], [-0.39, -14.348, 16.214], [-3.235, -0.925, 16.346], [-3.231, -8.384, 16.312], [-9.353, -2.755, 16.43], [-9.339, -10.081, 16.415], [-4.626, -6.572, 16.491], [-4.679, -14.023, 16.473], [-9.523, -5.434, 16.776], [-9.504, -13.013, 16.92], [-4.765, -2.743, 16.89], [-4.788, -10.198, 16.935], [-7.185, -4.017, 16.99], [-7.272, -11.405, 16.783], [-0.831, -0.646, 17.238], [-0.878, -7.947, 17.245], [-14.538, -5.343, 19.245], [-9.645, -17.917, 19.49], [-14.578, -10.285, 19.055], [-9.741, -7.868, 19.139], [-14.646, -15.271, 19.275], [-9.81, -12.795, 18.969], [-14.566, -7.758, 19.294], [-9.701, -5.35, 18.892], [-14.605, -12.753, 19.274], [-9.739, -10.298, 19.429], [-14.541, -17.729, 19.048], [-9.819, -15.358, 19.15], [-12.36, -6.551, 19.295], [-7.331, -4.093, 19.014], [-12.257, -11.544, 19.264], [-7.526, -9.063, 19.3], [-12.356, -16.51, 19.397], [-7.474, -14.044, 19.305], [-7.269, -6.613, 19.182], [-12.092, -4.069, 19.12], [-7.342, -11.548, 19.193], [-12.202, -9.071, 19.316], [-7.356, -16.5, 19.168], [-12.297, -14.009, 19.185], [-8.349, -5.227, 21.178], [-13.168, -17.781, 21.337], [-8.218, -10.317, 21.393], [-13.107, -7.799, 21.39], [-8.326, -15.266, 21.323], [-13.126, -12.791, 21.372], [-8.301, -7.769, 21.339], [-13.115, -5.299, 21.353], [-8.325, -12.77, 21.296], [-13.177, -10.31, 21.351], [-8.174, -17.711, 21.402], [-13.127, -15.249, 21.38], [-5.868, -6.546, 21.376], [-10.774, -4.087, 21.399], [-5.82, -11.525, 21.294], [-10.685, -9.045, 21.402], [-5.811, -16.512, 21.31], [-10.636, -14.037, 21.235], [-10.658, -6.551, 21.248], [-5.866, -4.065, 21.247], [-10.721, -11.572, 21.36], [-5.846, -9.045, 21.31], [-10.703, -16.516, 21.37], [-5.88, -14.016, 21.365], [-6.771, -7.799, 23.457], [-11.624, -5.311, 23.457], [-6.771, -12.774, 23.457], [-11.624, -10.286, 23.457], [-6.771, -17.749, 23.457], [-11.624, -15.262, 23.457], [-6.771, -5.311, 23.457], [-11.624, -17.749, 23.457], [-6.771, -10.286, 23.457], [-11.624, -7.799, 23.457], [-6.771, -15.262, 23.457], [-11.624, -12.774, 23.457], [-9.198, -6.555, 23.457], [-14.05, -4.067, 23.457], [-9.198, -11.53, 23.457], [-14.05, -9.043, 23.457], [-9.198, -16.506, 23.457], [-14.05, -14.018, 23.457], [-14.05, -6.555, 23.457], [-9.198, -4.067, 23.457], [-14.05, -11.53, 23.457], [-9.198, -9.043, 23.457], [-14.05, -16.506, 23.457], [-9.198, -14.018, 23.457], [-14.859, -5.311, 25.602], [-10.006, -17.749, 25.602], [-14.859, -10.286, 25.602], [-10.006, -7.799, 25.602], [-14.859, -15.262, 25.602], [-10.006, -12.774, 25.602], [-14.859, -7.799, 25.602], [-10.006, -5.311, 25.602], [-14.859, -12.774, 25.602], [-10.006, -10.286, 25.602], [-14.859, -17.749, 25.602], [-10.006, -15.262, 25.602], [-12.432, -6.555, 25.602], [-7.58, -4.067, 25.602], [-12.432, -11.53, 25.602], [-7.58, -9.043, 25.602], [-12.432, -16.506, 25.602], [-7.58, -14.018, 25.602], [-7.58, -6.555, 25.602], [-12.432, -4.067, 25.602], [-7.58, -11.53, 25.602], [-12.432, -9.043, 25.602], [-7.58, -16.506, 25.602], [-12.432, -14.018, 25.602]]}, "run_times": ["search of a film's placings with PET-MAD (224 atoms): 203 s on 16 vCPUs (AMD EPYC).", "r²SCAN+rVV10 relaxation of a slab (224 atoms): 585 s on 60 vCPUs (AMD EPYC).", "r²SCAN+rVV10 relaxation of a slab, 4 runs (96 to 128 atoms): 120 to 1,268 s each on 16 vCPUs (AMD EPYC, Intel Xeon).", "r²SCAN+rVV10 levels of a slab (224 atoms): 318 s on 60 vCPUs (Intel Xeon)."]}